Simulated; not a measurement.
{"formula": "Sr3Ca5", "space_group": "Cmmm", "property": "electron–phonon coupling and superconductivity", "method": {"name": "An attempt at harmonic phonons and their coupling to the electrons by linear response in r²SCAN, without spin–orbit coupling, and then at the isotropic Eliashberg equations, with an assumed μ* of 0.13, the conventional value (arXiv:cond-mat/9604124), which we take at the phonons' root mean square energy", "program": "dft", "known_error": "In our tests on 39 superconductors it gave 0.3 to 5.5 times the measured transition temperature, and typically 1.3 times, on 20 its λ was typically 1.5 times the value inferred from experiment, and a few metals that hardly superconduct, or don't, got transitions of up to 12 K."}, "notes": ["The DFT code relaxed the crystal again in r²SCAN, where its volume is the same. Linear response gave its harmonic phonons and their coupling to the electrons, on a mesh that stands for a supercell 11 Å wide. The electrons' smearing of 0.4 eV, with which the phonons were calculated, can hide a weak charge-density wave. For the sums over the Fermi surface, the phonons and their coupling were interpolated onto a much denser mesh."], "caution": "Some of these results are doubtful; see the notes after them.", "values": {"electron_phonon_coupling_lambda": null, "superconducting_temperature_K": null}, "structure": {"cell": {"a": 11.506, "b": 11.603, "c": 5.742}, "sites": [["Sr", "2a", 0, 0, 0], ["Sr", "4j", 0, 0.2542, 0.5], ["Ca", "2b", 0.5, 0, 0], ["Ca", "4e", 0.25, 0.25, 0], ["Ca", "4h", 0.2545, 0, 0.5]], "relaxed_in": "r²SCAN", "starting_structure": "a calculated one from the Alexandria database"}, "ground_state": {"method": "r²SCAN", "program": "dft", "energy_above_hull_meV_per_atom": 25, "magnetic_order": "ferromagnetic", "kind_of_order_is_decided_in_this_method": false}, "notes_on_the_results": {"notes": ["No value is given. The ground state has moments, which a run in PBEsol didn't keep, and this calculation is of the crystal without them.", "The run's numbers follow all the same. They may be far off.", "Coupling: λ = 0.14, with 1.30 states per eV per atom at r²SCAN's Fermi level. The density of states is averaged over much less than 0.1 eV, and a mean over that range differs from it. The phonons that couple have a logarithmic mean of 9.5 meV and a root mean square of 12.0 meV, so λ⟨ω²⟩ = 20 meV². That product goes inversely as the mass of the atoms that move, so it weighs light atoms most, and compares the strength of scattering only between crystals of like masses. The highest phonon is 18.2 meV.", "Phonons under 11.9 meV give half of λ. By wavevector, the 40% of the zone that couples most strongly gives half. The three lowest of the 24 branches give 26%. By the atoms that move, Sr gives 0.06 and Ca gives 0.09.", "Transition: the isotropic Eliashberg equations give none down to 0.1 K with an assumed repulsion of μ* = 0.13, or even 0.10.", "The coupling makes the electrons 1 + λ = 1.14 times as heavy, and with that their heat capacity over the temperature is γ = 27.93 mJ/(mol K²) per formula unit. The bands alone give a plasma energy of E = 3.0 eV and a Fermi speed of v = 0.36 × 10⁶ m/s, in the mean over directions. With no isotropic transition, no gap, penetration depth or coherence length is given.", "With an eighth of the points on the mesh for the Fermi surface, λ comes out 2% higher. The density of states on the mesh for the Fermi surface is 4% below the converged one, so λ is probably about as much too low. The figure that is given for the states at the Fermi level is the converged one, and not the mesh's. The phonons' own mesh wasn't refined. At q = (0, 0, 0.5), q = (0, 1, 0.5) and q = (0.5, 0.5, 0) in the reciprocal axes of the cell that is given, where a distortion would double the primitive cell, the phonons are merely interpolated, so an instability there could be missed.", "The remaining notes are on the crystal's structure and ground state.", "The magnetic order is undecided, since the lowest states are too close to rank with confidence. DFT often gives a metal weak moments that the real one lacks, so this one's may not be real."]}, "run_times": {"this_property": ["r²SCAN single point (8 atoms, 24 k-points): 8 s on 4 vCPUs (Intel Xeon).", "r²SCAN relaxation, 2 runs (8 atoms, 5 steps): 12 s (216 k-points) and 13 s (120 k-points) on 16 vCPUs (Intel Xeon).", "r²SCAN DFPT electron–phonon coupling with its ground state, Boltzmann resistivity and Eliashberg equations (8 atoms, 108 k-points, 4-point q-mesh, 2,048-point fine k- and q-mesh): 38 min on 60 vCPUs (AMD EPYC).", "Together these used 38 vCPU-hours."]}}